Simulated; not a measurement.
{"formula": "CuNb2Te4", "space_group": "P3m1", "property": "orbital make-up of the electronic states", "method": {"name": "r²SCAN+rVV10, with Löwdin's projections of the states", "program": "our DFT code", "known_error": "In our tests on 61 crystals, our DFT code and VASP agreed within 0.05 eV on a centre and 1 point on a share nine times in ten, but another choice of orbitals often changes a share by 10 to 60% of itself, and typically moves a centre by 0.1 eV, or by 0.3 for an early metal's d and 0.7 for a metal's p."}, "notes": ["Our DFT code projects the states on free atoms' orbitals, made orthogonal by Löwdin's method, and our own script averages over energy, so counts and shares are approximate.", "A shell's centre is the mean energy of the middle 80% of its filled states, over all its element's atoms, and its marks are the means around their 10% and 90% points. Its count includes its share of the bonds, so a formally empty shell has one too.", "Energies are from the Fermi level, and states are counted down to −12 eV, or −17 for Nb 4d, Te 5s and Te 5p. A shell may have gaps between its marks, so its centre is a mean and needn't be a level. Weight in a distant band can pull a mark far out, and the centre too.", "Densities of states are of both spins, and are converged to about 5%, except beside narrow peaks and in dips. Those at the Fermi level are averaged over about 0.1 eV, so beside a steep edge they take in its tail.", "The rest of the states lies in shells that aren't named, such as most elements' outer s, or in no orbital, as between the atoms. Most metals' empty p shells aren't projected on, so their neighbours' counts and shares take in part of that weight.", "These states are calculated without spin–orbit coupling, which would split Te 5p."], "structure": {"cell": {"a": 3.765, "c": 14.209}, "sites": [["Cu", "1a", 0, 0, 0], ["Nb", "1a", 0, 0, 0.2159], ["Nb", "1b", "1/3", "2/3", 0.7017], ["Te", "1a", 0, 0, 0.5772], ["Te", "1a", 0, 0, 0.8259], ["Te", "1b", "1/3", "2/3", 0.0909], ["Te", "1b", "1/3", "2/3", 0.3417]], "relaxed_in": "r²SCAN+rVV10", "starting_structure": "a guess, made by putting other elements into a known structure and scaling its cell"}, "values": {"filled_shells": {"Cu 3d": {"electrons_per_atom": 9.8, "centre_eV": -3.07, "lower_mark_eV": -4.5, "upper_mark_eV": -1.9}, "Nb 4d": {"electrons_per_atom": 4.4, "centre_eV": -2.14, "lower_mark_eV": -6.6, "upper_mark_eV": -0.2}, "Te 5s": {"electrons_per_atom": 1.7, "centre_eV": -11.46, "lower_mark_eV": -12.7, "upper_mark_eV": -8.0}, "Te 5p": {"electrons_per_atom": 4.3, "centre_eV": -3.14, "lower_mark_eV": -5.5, "upper_mark_eV": -1.1}}, "states_at_the_fermi_level_per_eV_per_atom": 0.48, "mean_states_per_eV_per_atom_in_ranges_from_the_fermi_level": {"−1.5 to 0 eV": 0.7, "−0.3 to 0 eV": 0.81, "0 to 0.3 eV": 0.32, "0 to 1.5 eV": 0.17}, "shares_at_the_fermi_level_percent": {"Nb 4d": 74, "Te 5p": 18, "Cu 3d": 2, "Te 5s": 1, "the rest": 5}, "states_at_the_fermi_level_per_eV_per_atom_of_its_element": {"Cu 3d": 0.076, "Nb 4d": 1.24, "Te 5s": 0.01, "Te 5p": 0.15}}, "ground_state": {"method": "r²SCAN+rVV10", "program": "our DFT code", "energy_above_hull_meV_per_atom": 49, "magnetic_order": "none"}, "notes_on_the_results": {"notes": ["Within 1.5 eV of the Fermi level the density of states, per eV and atom and averaged over about 0.1 eV, is highest (1.39) at −1.45 eV. Within 1.5 eV of the Fermi level it is lowest (0.005) at +1.05 eV.", "The remaining notes are on the crystal's structure and ground state.", "Another structure of this formula, one from the Materials Project in space group Pm, lies 31 meV per atom below the crystal."]}, "run_times": {"this_property": ["Our DFT code, r²SCAN+rVV10 single point with density of states (7 atoms, 363 k-points, 2,000-point k-mesh for the density of states): 39 s on 16 vCPUs (Intel Xeon)."]}}